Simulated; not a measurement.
{"formula": "TaIrGe", "space_group": "F-43m", "property": "large polarons", "method": {"name": "r²SCAN, by Fröhlich's model and Feynman's solution of it, from the band masses, the Born charges and the vibrations at Γ", "program": "dft", "known_error": "In our tests on six simple semiconductors and halides, the electrons' coupling lay within 20% of the value that follows from measurements in five (listed by Devreese, arXiv:cond-mat/0004497) and was half of it in CuCl (whose measured phonon we took from memory), and holes, edges of d or f bands and compounds of Pb, Bi or Po weren't tested."}, "notes": ["Spin–orbit coupling is left out. Where an edge is made of the levels of Ta or Ir, other than s levels, it can change that carrier's mass severalfold, and the other values change with the mass.", "Masses are in electron masses, at the polar phonons' energy from each band edge, and α is the Fröhlich coupling. The model leaves out short-range forces, which can trap a carrier whatever its α.", "The remaining notes are on the crystal's structure and ground state.", "In an intermetallic compound, boride, carbide or silicide of a transition metal, the gap in r²SCAN can be too wide as well as too narrow."], "caution": "Some of these results are doubtful; see the notes after them.", "values": {"electron_frohlich_coupling": 0.221, "electron_polaron_binding_meV": 6.7, "electron_polaron_mass_m_e": 0.3, "hole_frohlich_coupling": 0.34, "hole_polaron_binding_meV": 10, "hole_polaron_mass_m_e": 0.75, "mean_longitudinal_polar_phonon_meV": 30}, "structure": {"cell": {"a": 5.984}, "sites": [["Ta", "4a", 0, 0, 0], ["Ir", "4c", 0.25, 0.25, 0.25], ["Ge", "4b", 0.5, 0.5, 0.5]], "relaxed_in": "r²SCAN", "starting_structure": "a calculated one from the Alexandria database"}, "ground_state": {"method": "r²SCAN", "program": "dft", "energy_above_hull_meV_per_atom": 0, "magnetic_order": "none"}, "notes_on_the_results": {"notes": ["ε∞ is 16.47 and ε₀ is 24.0, and 1/ε∞ − 1/ε₀, as a mean over directions, is 0.0190. The longitudinal polar modes that screen most lie at about 30 meV.", "Electrons, at X: the conductivity mass is 0.29, and α uses ⟨√m⟩² = 0.30. Summed over the polar modes, α is 0.22, and with a mean phonon of 30 meV the length √(ħ/2mω) is 20.7 Å. The polaron is bound by 6.7 meV, and its mass is 0.30.", "Holes, at L: the conductivity mass is 0.71, and α uses ⟨√m⟩² = 0.70, over 2 bands. Summed over the polar modes, α is 0.34, and with a mean phonon of 30 meV the length √(ħ/2mω) is 13.4 Å. The polaron is bound by 10.2 meV, and its mass is 0.75. By direction and band, the masses run from about 0.41 to 1.3 or more, so one mass stands for them only roughly.", "With so narrow a calculated gap, ε∞ and a light band's mass can be far off, and the polarons' values with them."]}, "run_times": {"this_property": ["r²SCAN DFPT Γ-point phonons, permittivity and Born charges with their ground state (3 atoms, 7×7×7 k-mesh, further k-points of its own for the field's response): 29 s on 4 vCPUs (Intel Xeon).", "r²SCAN single point with band energies, 3 runs (3 atoms, 6×6×6 k-mesh): from 4 s (bands at 7 k-points) to 7 s (bands at 56 k-points) on 4 vCPUs (Intel Xeon), summing to 17 s.", "Together these used 3.1 vCPU-minutes."]}}